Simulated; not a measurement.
{"formula": "Tb4Mg3Co2", "space_group": "P2/m", "property": "magnetic ground state among collinear orders", "method": {"name": "r²SCAN", "program": "our DFT code", "known_error": "On metals of V to Ni other than oxides and halides in our tests, it told rightly whether a magnet has a net moment or is an antiferromagnet in 82 of 96, made strong magnets' net moments 14% too large on average, and gave moments to 13 of 22 that have no magnetic order. Its competing phases and elements may have used one too. Put on one zero, their energies agreed within 0.13 meV per atom in nine of ten, but about one magnetic run in fifty ended in another state."}, "notes": ["The moments are spins alone, and a site's is that within a sphere whose radius is about 0.4 of its atom's shortest bond.", "A label such as Tb1 counts that element's sites, in the structure's order.", "Tb is calculated as trivalent, with its 4f electrons held in the core, so their moment and levels are left out. Its PAW file is pslibrary's, regenerated with an added f projector that was set by agreement with VASP.", "r²SCAN puts the magnetic metals Cr, Fe and Co too low in energy beside many of their compounds, so one that has been made can seem unstable, most of all where that element is among its competing phases.", "r²SCAN can give a metal moments that are too large, or that the real one lacks, and can choose the wrong order."], "caution": "Some of these results are doubtful; see the notes after them.", "structure": {"cell": {"a": 7.619, "b": 3.606, "c": 8.374, "beta": 109.37}, "sites": [["Tb", "2m", 0.0943, 0, 0.7225], ["Tb", "2m", 0.3944, 0, 0.1784], ["Mg", "1b", 0, 0.5, 0], ["Mg", "2n", 0.2945, 0.5, 0.4998], ["Co", "2n", 0.3533, 0.5, 0.898]], "relaxed_in": "r²SCAN", "starting_structure": "a calculated one from the Materials Project"}, "values": {"magnetic_order_without_4f_moments": "antiferromagnetic", "kind_of_order_is_decided_in_this_method": true, "net_moment_without_4f_moments_μB_per_formula_unit": 0.0, "site_moments_without_4f_moments_μB": {"Tb1": [0.11, -0.11], "Tb2": [0.1, -0.1], "Mg1": [0.04, -0.04], "Co": [1.23, -1.23]}, "list_of_orders": [{"order": "the ground state's order (spins opposed in none of the Co–Co pairs at 2.32 Å, none at 3.62 Å, none at 6.12 Å and all at 7.05 Å)", "energy_meV_per_magnetic_atom": -4.5}, {"order": "parallel spins", "energy_meV_per_magnetic_atom": 0}, {"order": "spins opposed in none of the Co–Co pairs at 2.32 Å, none at 3.62 Å, all at 6.12 Å and none at 7.05 Å", "energy_meV_per_magnetic_atom": 2.5}, {"order": "spins opposed in none of the Co–Co pairs at 2.32 Å, none at 3.62 Å, all at 6.12 Å and all at 7.05 Å", "energy_meV_per_magnetic_atom": 2.9}, {"order": "spins opposed in all of the Co–Co pairs at 2.32 Å, none at 3.62 Å, none at 6.12 Å and all at 7.05 Å", "energy_meV_per_magnetic_atom": 86}]}, "ground_state": {"method": "r²SCAN", "program": "our DFT code", "energy_above_hull_meV_per_atom": 3}, "notes_on_the_results": {"notes": ["By their coarse meshes of k-points, the list's energies can be several meV off.", "Spins are parallel out to 6.16 Å, and opposed in all of the Co–Co pairs at 7.04 Å and in none at 7.14 Å. The spins form (001) layers 1.6 to 6.3 Å apart, two up and two down.", "This is the lowest state found from 18 collinear starts. The list's distances and energies, per Co, are from rougher runs with fewer k-points, on the structure relaxed from parallel spins. With the two compared states relaxed and with the full k-points, this state lies 5.8 meV per Co below parallel spins. The list leaves out further states, from +42 up."]}}